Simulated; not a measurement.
{"formula": "SrCa7Mn6Ti2O24", "space_group": "Amm2", "property": "orbital make-up of the electronic states", "method": {"name": "r²SCAN+U (U = 1.7 eV on Mn and 1.4 eV on Ti), with Löwdin's projections of the states", "program": "our DFT code", "known_error": "In our tests on eleven compounds of Cr to Ni, VASP's U, which acts on other orbitals than our DFT code's, gave the d states 1 to 9 points more of the valence edge, in one made the lowest empty state another band's, and moved the d states' centre up by up to 0.4 eV and the anion's p down by up to 0.6 in the five where those were compared, while another choice of orbitals often changes a share by 10 to 60% of itself."}, "notes": ["Our DFT code projects the states on free atoms' orbitals, made orthogonal by Löwdin's method, and our own script averages over energy, so counts and shares are approximate.", "A shell's centre is the mean energy of the middle 80% of its filled states, over all its element's atoms, and its marks are the means around their 10% and 90% points. Its count includes its share of the bonds, so a formally empty shell has one too.", "What a shell has below the lowest energy that is counted, as in the 2s bands of N, O and F, is left out, so its count can be short.", "Energies are from the valence-band top, and states are counted down to −12 eV. A shell may have gaps between its marks, so its centre is a mean and needn't be a level. Weight in a distant band can pull a mark far out, and the centre too.", "The U lowers the filled states of the shell that it acts on and raises the empty ones, so these figures depend on its size.", "The shares of the highest filled and the lowest empty state are means over any states that are degenerate with them. Those within 0.3 eV can differ, since a flatter band nearby can outweigh that state.", "The rest of the states lies in shells that aren't named, such as most elements' outer s, or in no orbital, as between the atoms. Most metals' empty p shells aren't projected on, so their neighbours' counts and shares take in part of that weight.", "The empty d shells of Sr and Ca are projected on for the shares, and not for the counts.", "The d shells of Sr and Ca are wide enough to take in part of the neighbours' states, so their weight in the filled states can be too high.", "The remaining notes are on the crystal's structure and ground state.", "In our tests on oxides, the gap in r²SCAN with a U missed measured ones by 0.5 eV on average, and was about as often too wide as too narrow.", "r²SCAN+U can choose the wrong magnetic order, or give one to a crystal that really has none."], "caution": "The crystal's structure or ground state is in some doubt; see the notes after the results.", "values": {"filled_shells": {"Mn 3d": {"electrons_per_atom": 4.8, "centre_eV": -4.08, "lower_mark_eV": -5.5, "upper_mark_eV": -1.1}, "Ti 3d": {"electrons_per_atom": 2.0, "centre_eV": -3.35, "lower_mark_eV": -4.8, "upper_mark_eV": -1.4}, "O 2p": {"electrons_per_atom": 5.1, "centre_eV": -2.36, "lower_mark_eV": -5.0, "upper_mark_eV": -0.5}}, "shares_within_0.3_eV_of_the_valence_band_top_percent": {"O 2p": 93, "Mn 3d": 3, "Ca 3d": 2, "the rest": 1}, "shares_within_0.3_eV_of_the_conduction_band_bottom_percent": {"Mn 3d": 75, "O 2p": 15, "the rest": 8}, "shares_of_the_highest_filled_state_percent": {"O 2p": 97, "Ca 3d": 2, "the rest": 1}, "shares_of_the_lowest_empty_state_percent": {"Mn 3d": 81, "O 2p": 10, "the rest": 9}}, "structure": {"cell": {"a": 7.475, "b": 10.617, "c": 10.713}, "sites": [["Sr", "2a", 0, 0, -0.003], ["Ca", "2a", 0, 0, 0.5073], ["Ca", "2b", 0.5, 0, -0.0067], ["Ca", "2b", 0.5, 0, 0.4998], ["Ca", "4d", 0, 0.2448, 0.7447], ["Ca", "4e", 0.5, 0.2475, 0.7545], ["Mn", "4c", 0.2515, 0, 0.7483], ["Mn", "8f", 0.2514, 0.249, 0.5003], ["Ti", "4c", 0.2509, 0, 0.251], ["O", "2a", 0, 0, 0.289], ["O", "2a", 0, 0, 0.7734], ["O", "2b", 0.5, 0, 0.2108], ["O", "2b", 0.5, 0, 0.7155], ["O", "4d", 0, 0.2424, 0.4617], ["O", "4e", 0.5, 0.2426, 1.0386], ["O", "8f", 0.2859, 0.1244, 0.8744], ["O", "8f", 0.2112, 0.1305, 0.1265], ["O", "8f", 0.296, 0.1269, 0.3787], ["O", "8f", 0.2149, 0.124, 0.624]], "relaxed_in": "r²SCAN+U (U = 1.7 eV on Mn and 1.4 eV on Ti)", "starting_structure": "a calculated one from the Alexandria database"}, "ground_state": {"method": "r²SCAN+U", "program": "our DFT code", "energy_above_hull_meV_per_atom": 23, "magnetic_order": "antiferromagnetic"}, "notes_on_the_results": {"notes": ["The remaining notes are on the crystal's structure and ground state.", "The crystal's relaxation moved far from the starting structure."]}, "run_times": {"this_property": ["Our DFT code, r²SCAN+U single point with density of states, 2 runs (40 atoms, 4×4×4 k-mesh, 8×8×8 k-mesh for the density of states, spin-polarised): 14 to 17 min each on 16 vCPUs (Intel Xeon).", "Of these, the runs added for the analysis of the shells (methods run: r²SCAN+U) used 3.7 vCPU-hours.", "Of these, the runs added for the analysis of the band edges (methods run: r²SCAN+U) used 4.5 vCPU-hours.", "A calculation may also rest on runs that weren't added for it."]}}